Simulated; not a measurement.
{"formula": "ErNiC2", "space_group": "Amm2", "property": "vacancy", "of": {"defect": "Er vacancy", "charge": 0}, "method": {"name": "r²SCAN supercell, relaxed in a fixed cell", "program": "our DFT code", "known_error": "In 25 pure metals the vacancy's energy was 0.3 eV from the measured one on average and up to 1.1 eV off; no alloy or metallic compound was checked, and of magnetic compounds only two oxides, whose O vacancies were 0.3 and 0.9 eV too high."}, "notes": ["It is in a supercell of 72 atoms that repeats every 9.8 Å.", "The 4f electrons of Er are held in the core, so their moments are left out, and their number can't change beside a vacancy.", "In the compound the chemical potential of Er is at most its element's, and wherever it is lower, the vacancy costs less by as much.", "The remaining notes are on the crystal's structure and ground state.", "Er is calculated as trivalent, with its 4f electrons held in the core, so their moment and levels are left out. Its PAW file is pslibrary's, regenerated with an added f projector that was set by agreement with VASP."], "values": {"formation_energy_with_its_atom_put_in_its_element_eV": 3.88, "the_same_with_no_atom_moved_eV": 4.2, "element_as": "hcp Er (space group P6_3/mmc; taken without spin, though weak 5d moments would lower that metal by about 20 meV per atom in r²SCAN with 4f frozen)", "change_of_net_moment_without_4f_moments_muB": 0.0}, "structure": {"cell": {"a": 3.528, "b": 4.468, "c": 5.947}, "sites": [["Er", "2a", 0, 0, 0], ["Ni", "2b", 0.5, 0, 0.3907], ["C", "4e", 0.5, 0.1532, 0.7002]], "relaxed_in": "r²SCAN", "starting_structure": "a calculated one from the Materials Project"}, "ground_state": {"method": "r²SCAN", "program": "our DFT code", "energy_above_hull_meV_per_atom": 0, "magnetic_order_without_4f_moments": "none"}, "notes_on_the_results": {"notes": ["Relaxing moves the nearest atoms: 8 C by 0.06 Å outwards on average; 6 Ni by under 0.01 Å on average.", "A learned potential (PET-OMat) gave DFT its first guess, and found no other low minimum by pushing the atoms around this vacancy."]}, "run_times": {"this_property": ["The learned potential PET-OMat, relaxations of a supercell with a vacancy (71 atoms, 1 defect position): 53 s on 16 vCPUs (AMD EPYC).", "Our DFT code, r²SCAN relaxation in a fixed cell, 2 runs (3×3×3 k-mesh, 5 steps): 77 s (72 atoms) and 95 s (71 atoms) on 16 vCPUs (AMD EPYC).", "Our DFT code, r²SCAN single point, 6 runs: from 29 s (4 atoms, 3,240 k-points) to 6.5 min (72 atoms, 180 k-points) on 16 vCPUs (AMD EPYC), summing to 17 min.", "Our DFT code, r²SCAN single point (4 atoms, 486 k-points): 13 s on 4 vCPUs (AMD EPYC).", "Together these used 5.6 vCPU-hours.", "Its runs, timed or not, include those on the perfect crystal, but not any shared ones behind its element's energy."]}}